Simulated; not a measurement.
{"formula": "Pd2CuAl3", "space_group": "P-3m1", "property": "electric field gradients and quadrupole couplings", "method": {"name": "r²SCAN", "program": "our DFT code", "known_error": "In our tests on 74 crystals, 83 quadrupole couplings of various elements lay typically 10% from the measured ones, and within 25% four times in five, though small ones can be far off."}, "notes": ["The gradients are for atoms at rest. Vzz is the tensor's principal value of largest size. A coupling is the size of eQVzz/h, for the isotope's tabulated quadrupole moment Q (Stone, IAEA, INDC(NDS)-0833, 2021). A site's number counts its element's sites in the structure's order.", "The gradient at Pd is what is left of large parts that cancel. In our repeats of gradients over 0.3 × 10²¹ V/m² that passed our other checks, our DFT code's and VASP's sizes differed by over a quarter at 3 of 36 sites of Pd and 12 of 55 of Pt."], "caution": "Some of these results are doubtful; see the notes after them.", "structure": {"cell": {"a": 4.271, "c": 5.24}, "sites": [["Pd", "2d", "1/3", "2/3", 0.3327], ["Cu", "1a", 0, 0, 0], ["Al", "1b", 0, 0, 0.5], ["Al", "2d", "1/3", "2/3", 0.8385]], "relaxed_in": "r²SCAN", "starting_structure": "a calculated one from the Alexandria database"}, "values": {"sites": {"Pd": {"Vzz_1e21_V_per_m2": 0.28, "asymmetry": 0.0, "isotope": "105Pd", "quadrupole_coupling_size_MHz": 4.52, "highest_NQR_line_MHz": 1.36}, "Cu": {"Vzz_1e21_V_per_m2": -0.37, "asymmetry": 0.0, "Vzz_axis": "along c (towards a neighbouring Al)", "isotope": "63Cu", "quadrupole_coupling_size_MHz": 1.97, "highest_NQR_line_MHz": 0.983}, "Al1": {"Vzz_1e21_V_per_m2": 1.11, "asymmetry": 0.0, "isotope": "27Al", "quadrupole_coupling_size_MHz": 3.93, "highest_NQR_line_MHz": 1.18}, "Al2": {"Vzz_1e21_V_per_m2": -0.48, "asymmetry": 0.0, "isotope": "27Al", "quadrupole_coupling_size_MHz": 1.71, "highest_NQR_line_MHz": 0.513}}}, "ground_state": {"method": "r²SCAN", "program": "our DFT code", "energy_above_hull_meV_per_atom": 15, "magnetic_order": "none"}, "notes_on_the_results": {"notes": ["By Löwdin's projections, Cu's d orbitals hold 9.73 electrons, and dxy + dx²−y² − (dxz + dyz)/2 − dz² is −0.01, with z along the axis of Vzz. These counts move charge from anions to cations, so they compare only between sites with like neighbours, and to about 0.03 electron. A positive imbalance makes Vzz more positive, but uneven p orbitals, which aren't counted, often outweigh it.", "At Pd, Al1 and Al2, a coarser mesh of k-points may change the gradient by up to a quarter, or by 0.04 × 10²¹ V/m² where it is small."]}, "run_times": {"this_property": ["Our DFT code, r²SCAN single point with electric field gradients (6 atoms, 5,808 k-points): 10 s on 16 vCPUs (AMD EPYC).", "Our DFT code, r²SCAN single point with electric field gradients (6 atoms, 2,304 k-points): 14 s on 4 vCPUs (AMD EPYC).", "Our DFT code, r²SCAN single point (6 atoms, 1,152 k-points): 14 s on 4 vCPUs (AMD EPYC).", "Together these used 4.5 vCPU-minutes."]}}